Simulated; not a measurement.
{"formula": "CrTa4S8", "space_group": "P6_3/mmc", "property": "band gap", "method": {"name": "HSE06, without phonons or spin–orbit coupling", "program": "dft", "known_error": "In our tests HSE06 left no gap in two magnets that are measured to have one of about 1 eV or more."}, "notes": ["The calculation keeps the crystal's symmetry, so it could miss a gap that needs orbitals or charges to order, or atoms to pair.", "The remaining notes are on the crystal's structure and ground state.", "Without a U, r²SCAN can turn an insulating sulfide or selenide with moments into a metal, as r²SCAN did GaV₄S₈ in our tests, though most such metals had no gap in HSE06 either.", "r²SCAN can give a metal moments that are too large, or that the real one lacks, and can choose the wrong order."], "structure": {"cell": {"a": 6.644, "c": 12.163}, "sites": [["Cr", "2a", 0, 0, 0], ["Ta", "2b", 0, 0, 0.25], ["Ta", "6h", 0.4936, 0.9872, 0.25], ["S", "4f", "1/3", "2/3", 0.1186], ["S", "12k", 0.1668, 0.3336, 0.6221]], "relaxed_in": "r²SCAN", "starting_structure": "a guess, made by putting other elements into another crystal's structure, and relaxing or resizing it with learned potentials"}, "values": {"band_gap_eV": 0.0}, "ground_state": {"method": "r²SCAN", "program": "dft", "energy_above_hull_meV_per_atom": 0, "band_gap_eV": 0.0, "band_gap_with_spin_orbit_eV": 0.0, "magnetic_order": "antiferromagnetic"}, "run_times": {"this_property": ["HSE06 single point with band energies, 2 runs (52 atoms, 8 k-points, bands at 8 k-points, spin-polarised): 3.2 to 7.5 min each on 32 vCPUs.", "PBEsol+U single point, 6 runs (52 atoms, 4 k-points, spin-polarised): 22 to 29 s each on 4 vCPUs (AMD EPYC), summing to 2.6 min.", "PBEsol+U search for the lowest filling of the orbitals (52 atoms, 4 k-points, spin-polarised, light settings): 2.5 min on 16 vCPUs (AMD EPYC).", "Together these used 6.5 vCPU-hours."]}}